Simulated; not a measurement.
{"formula": "Nb2CoIrSn2", "space_group": "Pm", "property": "band gap", "method": {"name": "HSE06, without phonons or spin–orbit coupling, but for the values that name the coupling", "program": "dft", "known_error": "In our tests on eight compounds of Cr, Fe, Co or Ni without moments, HSE06's gap was always wider than the measured one, by 0.5 to 2.3 eV, about as much as it lay above plain r²SCAN's."}, "notes": ["In our tests on eight semiconductors of Ru or Ir, HSE06's gaps were 0.3 eV wider than measured on average, and r²SCAN's were the nearer in six.", "The change that spin–orbit coupling makes to the gap is from HSE06 made self-consistent with it.", "Coordinates of k are in the reciprocal axes of the conventional cell.", "The remaining notes are on the crystal's structure and ground state.", "r²SCAN puts the magnetic metals Cr, Fe and Co too low in energy beside many of their compounds, so one that has been made can seem unstable, most of all where that element is among its competing phases."], "structure": {"cell": {"a": 7.45, "b": 4.292, "c": 14.236, "beta": 99.85}, "sites": [["Nb", "1a", 0, 0, 0], ["Nb", "1a", 0.2431, 0, 0.7512], ["Nb", "1a", 0.4915, 0, 0.5023], ["Nb", "1a", 0.7454, 0, 0.2426], ["Nb", "1b", 0.0027, 0.5, 0.503], ["Nb", "1b", 0.2442, 0.5, 0.243], ["Nb", "1b", 0.499, 0.5, 0.0032], ["Nb", "1b", 0.7554, 0.5, 0.7545], ["Co", "1a", 0.1848, 0, 0.5648], ["Co", "1a", 0.6858, 0, 0.0622], ["Co", "1a", 0.939, 0, 0.8156], ["Co", "1b", 0.1853, 0.5, 0.0608], ["Ir", "1a", 0.4317, 0, 0.3089], ["Ir", "1b", 0.4359, 0.5, 0.815], ["Ir", "1b", 0.6857, 0.5, 0.5658], ["Ir", "1b", 0.9347, 0.5, 0.3092], ["Sn", "1a", 0.1228, 0, 0.3807], ["Sn", "1a", 0.3697, 0, 0.1172], ["Sn", "1a", 0.6352, 0, 0.8799], ["Sn", "1a", 0.8835, 0, 0.6308], ["Sn", "1b", 0.1163, 0.5, 0.8782], ["Sn", "1b", 0.3624, 0.5, 0.6245], ["Sn", "1b", 0.6225, 0.5, 0.3754], ["Sn", "1b", 0.8713, 0.5, 0.1167]], "relaxed_in": "r²SCAN", "starting_structure": "a calculated one from the Open Quantum Materials Database"}, "values": {"band_gap_eV": 1.4, "gap_type": "indirect, but nearly direct", "valence_top_at": "Γ", "conduction_bottom_at": "zone-boundary point k = (0.5, 0.5, −0.5)", "least_direct_gap_eV": 1.43, "least_direct_gap_at": "Γ", "band_gap_with_spin_orbit_eV": 1.3, "gap_type_with_spin_orbit": "indirect", "least_direct_gap_with_spin_orbit_eV": 1.34}, "ground_state": {"method": "r²SCAN", "program": "dft", "energy_above_hull_meV_per_atom": 20, "band_gap_eV": 0.96, "band_gap_with_spin_orbit_eV": 0.89, "magnetic_order": "none"}, "run_times": {"this_property": ["HSE06 single point with band energies (24 atoms, 40 k-points, bands at 4 k-points): 85 s on 32 vCPUs (AMD EPYC).", "HSE06 single point with band energies (24 atoms, 8 k-points, bands at 1 k-point): 25 s on 16 vCPUs (AMD EPYC).", "HSE06+SOC single point with band energies (24 atoms, 8 k-points, bands at 1 k-point): 2.4 min on 32 vCPUs (AMD EPYC).", "Together these used 2.2 vCPU-hours."]}}